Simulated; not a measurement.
{"formula": "KSi2BO6", "space_group": "P2_12_12_1", "property": "band gap under pressure", "method": {"name": "r²SCAN, from cells of slightly less and more volume with the shape and atoms relaxed, at 0 K", "program": "dft", "known_error": "In our tests of r²SCAN on nine mostly stiff crystals without moments, the gap's dE/d ln V was on average 1.0 eV from the measured one and its dE/dP 7 meV per GPa, though a soft crystal's error per GPa can be many times that."}, "notes": ["The remaining notes are on the crystal's structure and ground state.", "The gap in r²SCAN is typically 20 to 30% too narrow, by our tests."], "structure": {"cell": {"a": 4.705, "b": 9.96, "c": 10.445}, "sites": [["K", "4a", 0.2004, 0.0332, 0.3112], ["Si", "4a", 0.2134, 0.3915, 0.4349], ["Si", "4a", 0.2339, 0.3016, 0.9244], ["B", "4a", 0.2101, 0.2315, 0.6572], ["O", "4a", 0.0136, 0.3043, 0.3408], ["O", "4a", 0.0245, 0.8046, 0.472], ["O", "4a", 0.0454, 0.12, 0.6035], ["O", "4a", 0.1117, 0.255, 0.7891], ["O", "4a", 0.1234, 0.5502, 0.4197], ["O", "4a", 0.1663, 0.357, 0.5851]], "relaxed_in": "r²SCAN", "starting_structure": "a measured one from the Crystallography Open Database"}, "values": {"gap_slope_with_pressure_meV_per_GPa": 86.5, "gap_slope_with_log_volume_eV": -5.28, "least_direct_gap_slope_with_log_volume_eV": -6.17, "hydrostatic_bulk_modulus_GPa": 61.0}, "ground_state": {"method": "r²SCAN", "program": "dft", "energy_above_hull_meV_per_atom": 0, "band_gap_eV": 6.19, "magnetic_order": "none"}, "notes_on_the_results": {"notes": ["With 2% less and more volume (steps of 0.02 in ln V), and the shape and atoms relaxed, the pressure changes by +1.28 and −1.16 GPa, which is a bulk modulus of 61.0 GPa. Each 1% of volume changes a by 0.40%, b by 0.34% and c by 0.26%.", "The r²SCAN gap changes by +106 meV when squeezed and by −106 meV when stretched, so dE/d ln V is −5.28 eV and dE/dP is 86.5 meV per GPa.", "The least direct gap changes by +124 meV when squeezed and by −122 meV when stretched, so its dE/d ln V is −6.17 eV and its dE/dP is 101.1 meV per GPa."]}, "run_times": {"this_property": ["r²SCAN relaxation in a fixed cell, 6 runs (40 atoms, 84 k-points): from 27 s (2 steps) to 84 s (5 steps) on 16 vCPUs, summing to 4.8 min.", "r²SCAN single point with band energies, 3 runs (40 atoms, 24 k-points, bands at 26 k-points): 17 to 23 s each on 16 vCPUs (AMD EPYC), summing to 58 s.", "Together these used 91 vCPU-minutes."]}}